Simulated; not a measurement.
{"formula": "Ag2NiScF7", "space_group": "Imm2", "property": "surface energy and band edges", "of": {"face": "(1 1 0)", "terminations": ["half a plane of F, with F at 0.40 Å and F at 0.92 Å beneath it as cut", "half a plane of F, with F at 0.40 Å and F at 0.92 Å beneath it as cut"]}, "method": {"name": "r²SCAN+U (U = 2.4 eV on Ni) on a slab", "program": "dft"}, "notes": ["The cut leaves half of one plane on each side, and a face that ends in a whole plane can have very different values.", "The cut breaks 8.0 Ag–F (2.49 to 2.55 Å), 4.0 Sc–F (2.01 Å) and 2.0 Ni–F (1.99 Å) bonds per nm², besides 2.0 Ag–F (2.77 Å) contacts, for the two new faces together.", "The slab's two sides end in the same planes, but their atoms may lie differently, so its energy and stress are their means, and any pair of numbers has one for each.", "With a U, the d or f electrons at a face may have several states, and no other was sought.", "The slab is bare and stoichiometric. A learned potential (PET-OMat) chose its cut and starting positions, from which r²SCAN+U relaxed it, with its middle held.", "The remaining notes are on the crystal's structure and ground state.", "In our tests on five chlorides and bromides, the gap in r²SCAN with a U was up to 1.5 eV too narrow. We have tested no fluoride, whose gap may be several eV too narrow.", "r²SCAN+U can choose the wrong magnetic order, or give one to a crystal that really has none."], "caution": "Some of these results are doubtful; see the notes after them.", "structure": {"cell": {"a": 7.432, "b": 10.525, "c": 7.778}, "sites": [["Ag", "4c", 0.2421, 0, 0], ["Ag", "4d", 0, 0.2658, 0.2105], ["Ni", "4c", 0.2481, 0, 0.4618], ["Sc", "4d", 0, 0.2481, 0.7148], ["F", "2a", 0, 0, 0.371], ["F", "2b", 0, 0.5, 0.0482], ["F", "4d", 0, 0.1545, 0.944], ["F", "4d", 0, 0.3487, 0.4907], ["F", "8e", 0.1978, 0.1325, 0.6392], ["F", "8e", 0.1999, 0.3666, 0.7848]], "relaxed_in": "r²SCAN+U (U = 2.4 eV on Ni)", "starting_structure": "a calculated one from the Materials Cloud three-dimensional crystals database, as copied in the data set Massive Atomic Diversity", "slab": {"atoms": 132, "thickness_A": 18.2, "surface_cell": {"a": 7.53, "b": 13.33, "gamma": 92.2}}}, "values": {"mean_surface_energy_J_per_m2": null, "ionisation_energy_eV": null, "electron_affinity_eV": null}, "ground_state": {"method": "r²SCAN+U", "program": "dft", "energy_above_hull_meV_per_atom": 13, "magnetic_order": "antiferromagnetic"}, "notes_on_the_results": {"notes": ["More than 3.5 Å below the face, neighbouring atoms move 0.6 Å against each other as the slab relaxes, so it may no longer be a piece of this crystal. So its figures are unreliable, and none is given as a value."], "on_the_method": {"known_error": "None applies, since it gives no value."}}, "run_times": {"this_property": ["The learned potential PET-OMat, first guess at the structure, which DFT may not use (22 atoms): 11 s on 4 vCPUs (AMD EPYC).", "The learned potential PET-OMat, screening and relaxations of candidate slabs, 6 runs: from 9 s (at most 96 atoms) to 11 min (at most 96 atoms, 11 faces) on 16 vCPUs (AMD EPYC), summing to 25 min.", "r²SCAN+U single point, 22 runs (spin-polarised): from 23 s (22 atoms, 42 k-points) to 34 min (154 atoms, 9 k-points, cell with vacuum) on 16 vCPUs (Intel Xeon), summing to 2.8 h.", "r²SCAN+U single point (22 atoms, 36 k-points, spin-polarised): 86 s on 4 vCPUs (Intel Xeon).", "r²SCAN+U single point, 2 runs (132 atoms, spin-polarised, cell with vacuum): 13 min (32 k-points) and 13 min (36 k-points) on 32 vCPUs (Intel Xeon).", "r²SCAN+U relaxation in a fixed cell, 4 runs (6 k-points, spin-polarised, cell with vacuum): from 9.4 min (88 atoms, 14 steps) to 17 min (132 atoms, 10 steps) on 16 vCPUs (Intel Xeon), summing to 51 min.", "r²SCAN+U single point with band energies, 2 runs (132 atoms, 6 k-points, bands at 17 k-points, spin-polarised, cell with vacuum): 17 to 24 min each on 16 vCPUs (Intel Xeon).", "r²SCAN+U single point with band energies (22 atoms, 3×3×3 k-mesh, bands at 1 k-point, spin-polarised): 57 s on 4 vCPUs (Intel Xeon).", "HSE06 single point with band energies (22 atoms, 3×3×3 k-mesh, bands at 1 k-point, spin-polarised): 96 s on 16 vCPUs (AMD EPYC).", "Together these used 91 vCPU-hours.", "These runs were for 9 cuts of its faces together."]}}